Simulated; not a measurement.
{"formula": "YHfAl", "space_group": "P4/nmm", "property": "relaxed structure and formation energy", "method": {"name": "r²SCAN", "program": "dft", "known_error": "On alloys and other crystals with few anions or none in our tests, it missed measured formation enthalpies by 0.05 eV per atom and volumes by 1.5% on average. Its competing phases and elements may have used any of our builds. Put on one zero, their energies agreed within 0.13 meV per atom in nine of ten, but about one magnetic run in fifty ended in another state."}, "notes": ["A learned potential took the relaxation's first steps, and DFT finished it. No distortion of lower symmetry was looked for, except any that an order of spins or orbitals brings, so the crystal may be unstable against one.", "The values with spin–orbit coupling rest on a further run, with no atom moved. All the others leave it out.", "The hull is built from a list of measured and predicted phases of these elements, in the same method. Most of those were relaxed by a learned potential and then loosely by DFT, which in a few left the potential's cell as it was.", "In our tests the cohesive energies of 22 transition metals missed by 0.4 eV per atom on average, and a compound carries its elements' errors in proportion.", "The states at the Fermi level are averaged over about 0.1 eV.", "The formation energy is relative to hcp Y (ferromagnetic in r²SCAN, unlike the real metal; the moments lower that metal by about 40 meV per Y atom), hcp Hf and fcc Al.", "Our list of phases has no other structure of this formula, so none was compared."], "values": {"formation_energy_eV_per_atom": -0.269, "energy_above_hull_meV_per_atom": 75, "cohesive_energy_eV_per_atom": 4.96, "band_gap_eV": 0.0, "states_at_fermi_level_per_eV_per_atom": 0.84, "unenhanced_sommerfeld_coefficient_mJ_per_K2_per_mol_of_atoms": 1.99, "density_g_per_cm3": 6.63, "volume_Å3_per_atom": 24.58, "magnetic_order": "none", "formation_energy_with_spin_orbit_eV_per_atom": -0.269, "band_gap_with_spin_orbit_eV": 0.0, "states_at_fermi_level_with_spin_orbit_per_eV_per_atom": 0.85, "dimensions_of_bonding": 3, "is_polar": false, "nearest_neighbours_Å": {"Hf–Al": 2.93, "Y–Al": 3.13}, "neighbours": {"Y": "5 Al (4 at 3.13 and 1 at 3.26 Å), 4 Hf at 3.47 Å and 4 Y at 3.95 Å", "Hf": "4 Al at 2.93 Å, 4 Hf at 3.04 Å and 4 Y at 3.47 Å [cuboctahedron]", "Al": "4 Hf at 2.93 Å and 5 Y (4 at 3.13 and 1 at 3.26 Å)"}, "lowest_mixture_of_other_formulas": [{"formula": "Hf4Al3", "space_group": "P6/mmm", "share_of_atoms": 0.583, "formation_energy_eV_per_atom": -0.446, "structure_is_from": "the Materials Project"}, {"formula": "Y2Al", "space_group": "Pnma", "share_of_atoms": 0.25, "formation_energy_eV_per_atom": -0.336, "structure_is_from": "the Materials Project"}, {"formula": "Y", "share_of_atoms": 0.167}], "energy_above_that_mixture_meV_per_atom": 75}, "structure": {"origin_choice": 2, "cell": {"a": 4.3, "c": 7.975}, "sites": [["Y", "2c", 0.25, 0.25, 0.342], ["Hf", "2a", 0.75, 0.25, 0], ["Al", "2c", 0.25, 0.25, 0.7502]], "relaxed_in": "r²SCAN", "before_relaxation": {"source": "a calculated one from the Alexandria database", "space_group": "P4/nmm", "origin_choice": 2, "cell": {"a": 4.303, "c": 7.951}, "sites": [["Y", "2c", 0.25, 0.25, 0.3428], ["Hf", "2a", 0.75, 0.25, 0], ["Al", "2c", 0.25, 0.25, 0.7483]]}}, "notes_on_the_results": {"notes": ["No lower state came from starting with parallel or opposed spins."]}, "run_times": {"relaxation_and_ground_state": ["The learned potential PET-MAD, first guess at the structure, which DFT may not use (6 atoms): 16 s on 4 vCPUs (Intel Xeon).", "r²SCAN single point, 16 runs: from 8 s (6 atoms, 294 k-points, light settings) to 35 s (6 atoms, 294 k-points, spin-polarised, light settings) on 4 vCPUs, summing to 4.8 min.", "r²SCAN single point, 3 runs (12 atoms, spin-polarised, light settings): from 12 s (147 k-points) to 39 s (150 k-points) on 16 vCPUs, summing to 67 s.", "r²SCAN relaxation (6 atoms, 294 k-points, 5 steps): 19 s on 4 vCPUs (AMD EPYC).", "r²SCAN single point with band energies (6 atoms, 294 k-points, bands at 160 k-points): 12 s on 4 vCPUs (Intel Xeon).", "r²SCAN single point with density of states (6 atoms, 128 k-points, 1,024-point k-mesh for the density of states): 12 s on 4 vCPUs (Intel Xeon).", "r²SCAN+SOC single point with density of states (6 atoms, 128 k-points, 1,024-point k-mesh for the density of states): 13 s on 16 vCPUs (AMD EPYC).", "Together these used 45 vCPU-minutes."]}}